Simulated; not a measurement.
{"formula": "BaBiSbO6", "space_group": "P-31c", "property": "point defect", "of": {"defect": "O vacancy"}, "method": {"name": "DD-RSH-CAM supercell at one k-point, with the atoms held where r²SCAN left them after a search in PBEsol, and corrected for its size", "program": "Our DFT code for the hybrid's energies, with VASP 6.6.1 for the search and the defect's orbitals, our DFT code for the band gap and the permittivities, and pydefect 0.10.1 for the correction", "known_error": "Seven anion vacancies' levels were 0.2 eV from measured ones on average. Those checks against measurement, and any on this hybrid's levels in the notes, took its energies from VASP, and weren't repeated with our DFT code's, which are used here."}, "notes": ["Charges from +2 to 0 were calculated, in a supercell of 54 atoms whose images lie 9.5 Å apart. There, at one mean-value k-point, away from Γ, VASP relaxed six defect structures with PBEsol, and then, with r²SCAN, the best at each charge that the defect held. A relaxation stops, often at its first step in the second functional, once it is predicted to gain under 4 meV more in the first or 8 meV in the second, and that gain is counted. One that runs out of steps may have up to 50 meV left. The size correction (after Kumagai and Oba) uses a static permittivity of 8.1 to 11.6 by axis.", "The remaining notes are on the crystal's structure and ground state.", "The gap in r²SCAN is typically 20 to 30% too narrow, by our tests."], "caution": "Some of these results are doubtful; see the notes after them.", "structure": {"cell": {"a": 5.469, "c": 11.574}, "sites": [["Ba", "2b", 0, 0, 0], ["Bi", "2c", "1/3", "2/3", 0.25], ["Sb", "2d", "2/3", "1/3", 0.25], ["O", "12i", 0.0149, 0.39, 0.6507]], "relaxed_in": "r²SCAN", "starting_structure": "a calculated one from the Alexandria database"}, "values": {"host_band_gap_eV": 4.94, "stable_charges": [2, 1, 0], "further_charges_may_be_stable": true, "transition_levels": [{"charges": "+2/+1", "above_valence_band_eV": 2.82, "below_conduction_band_eV": 2.12}, {"charges": "+1/0", "above_valence_band_eV": 2.96, "below_conduction_band_eV": 1.98}]}, "ground_state": {"method": "r²SCAN", "program": "our DFT code", "energy_above_hull_meV_per_atom": 3, "magnetic_order": "none"}, "notes_on_the_results": {"notes": ["VASP then ran DD-RSH-CAM on three of the defect's structures and on the perfect cell, with the atoms held. Those are the states that were stable in r²SCAN or might become so, and the hybrid hasn't tested any other charge. The valence-band top is the perfect cell's highest level, moved by r²SCAN's step from its k-point to the true top, and the gap of 4.9 eV is DD-RSH-CAM's by our DFT code. These values leave out spin–orbit coupling, which widens the ground state's gap by 0.03 eV. DD-RSH-CAM's share of exact exchange falls from 100% at short range to 28% at long range, which is the inverse of the crystal's electronic permittivity, and is half way between at 0.4 Å. Our DFT code then ran each of VASP's DD-RSH-CAM supercells again, with its own PAW files, starting from VASP's spins, and sought no other spin. The hybrid's energies and forces, the potentials for its size corrections and the perfect cell's levels are all our DFT code's. VASP's runs give only the shapes and heights of the defect's orbitals, which decide whether a state counts, and the atoms' shares of the spin.", "As the Fermi level rises through the gap, the defect's charge goes from +2 to +1, then 0. (+2/+1) lies 2.82 eV above the valence-band top and 2.12 eV below the conduction-band bottom. (+1/0) lies 2.96 eV above the valence-band top and 1.98 eV below the conduction-band bottom. No negative state was found to be stable in the gap.", "Counting from the valence-band top, the study from r²SCAN's energies, in HSE06's gap of 3.4 eV, has (+2/+1) at 1.57 eV; (+1/0) at 1.86 eV. That puts (+2/+1) 1.79 eV and (+1/0) 1.50 eV below HSE06's conduction-band bottom.", "At a charge of +2, its nearest Sb (at first 2.00 Å away) moves about 0.3 Å outwards, and its nearest Bi (at first 2.11 Å away) moves about 0.3 Å outwards. At a charge of +1, with one unpaired electron and 90% of the atoms' spin on four O and one Bi, its nearest Sb (at first 2.00 Å away) moves about 0.4 Å outwards, and its nearest Bi (at first 2.11 Å away) moves by under 0.05 Å on average. At a charge of 0, its nearest Sb (at first 2.00 Å away) moves about 0.4 Å outwards, and its nearest Bi (at first 2.11 Å away) moves about 0.2 Å inwards.", "At a charge of 0, DD-RSH-CAM leaves a force of 1.2 eV/Å, net of any in the perfect cell, on an atom, so that state might gain up to some tenths of an eV by relaxing.", "No run was made at a negative charge, since the search stops where PBEsol shows no level of the defect's own for more electrons, so such a state isn't ruled out.", "The charge +1 is stable by only 0.07 eV, which is within this method's error, so it may not be stable at all. In our tests on nine oxides of Zn, Cd or main-group metals, DD-RSH-CAM's gap was always wider than the measured one, by 0.7 eV on average. So this gap may be too wide, and levels may lie nearer one edge or both than is given."]}, "run_times": {"this_property": ["Our DFT code, r²SCAN DFPT permittivity and Born charges with their ground state (18 atoms, 75 k-points, further k-points of its own for the field's response): 16 s on 16 vCPUs (AMD EPYC).", "Our DFT code, RPA@r²SCAN dielectric matrix at one q-point with its ground state (18 atoms, 4 k-points, 1,251 empty bands, 150 eV screening cutoff): 27 s on 16 vCPUs (AMD EPYC).", "Our DFT code, DD-RSH-CAM single point (18 atoms, 48 k-points): 47 s on 16 vCPUs (AMD EPYC).", "Our DFT code, DD-RSH-CAM's screened stand-in single point with band energies (18 atoms, 48 k-points, bands at 1 k-point): 82 s on 16 vCPUs (AMD EPYC).", "Our DFT code, r²SCAN single point (18 atoms, 48 k-points): 9 s on 4 vCPUs (AMD EPYC).", "Our DFT code, HSE06 single point with band energies (18 atoms, 48 k-points, bands at 1 k-point): 61 s on 16 vCPUs (AMD EPYC).", "Our DFT code, r²SCAN single point with band energies (18 atoms, 75 k-points, bands at 4 k-points): 12 s on 4 vCPUs (AMD EPYC).", "Our DFT code, r²SCAN DFPT Γ-point phonons, permittivity and Born charges with their ground state (18 atoms, 75 k-points, further k-points of its own for the field's response): 55 s on 16 vCPUs (AMD EPYC).", "pydefect, finite-size charge corrections, 10 runs: 2 to 3 s each on 4 vCPUs (AMD EPYC), summing to 24 s.", "Our DFT code, DD-RSH-CAM single point of a supercell, 4 runs (1 k-point): from 2.6 min (53 atoms) to 9.9 min (53 atoms, spin-polarised) on 4 vCPUs (Intel Xeon), summing to 23 min.", "Its runs, timed or not, include those on the perfect crystal, and the semilocal search for the defect's structures."]}}